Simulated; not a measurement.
{"formula": "C11H9Cl2NO6", "space_group": "P-1", "property": "spin–orbit splittings at the band edges", "method": {"name": "r²SCAN with spin–orbit coupling", "program": "dft", "known_error": "In our tests on 11 semiconductors with no atom heavier than tellurium, r²SCAN's split-off energies were typically 5% under the measured ones (in Carrier and Wei, arXiv:cond-mat/0403409), while its gaps are usually too narrow, and its spin splittings have had only one test against measurement (Sakano et al., arXiv:1205.3005)."}, "notes": ["The bands, and so the gap, were made self-consistent with spin–orbit coupling, with no atom moved.", "The crystal has an inversion, which with time reversal keeps every level twofold, so no band's spins are split.", "Coordinates of k are in the reciprocal axes of the conventional cell."], "caution": "The crystal's structure or ground state is in some doubt; see the notes after the results.", "values": {"r²SCAN_gap_without_the_coupling_eV": 1.55, "r²SCAN_gap_with_the_coupling_eV": 1.55, "valence_top_at": "zone-boundary point k = (0.5, 0, 0)", "conduction_bottom_at": "near k = (0.19, −0.23, 0.33)", "valence_spin_splitting_meV": 0, "valence_spin_splitting_coefficient_α_eV_Å": 0, "conduction_spin_splitting_meV": 0, "conduction_spin_splitting_coefficient_α_eV_Å": 0}, "structure": {"cell": {"a": 7.342, "b": 9.613, "c": 9.844, "alpha": 87.93, "beta": 67.39, "gamma": 66.86}, "sites": [["C", "2i", 0.2257, 0.1883, 0.1043], ["C", "2i", 0.2275, 0.2895, 0.9994], ["C", "2i", 0.2294, 0.0473, 0.0688], ["C", "2i", 0.2363, 0.0103, 0.9322], ["C", "2i", 0.2357, 0.1146, 0.8317], ["C", "2i", 0.2382, 0.5582, 0.6268], ["C", "2i", 0.2431, 0.7171, 0.608], ["C", "2i", 0.2514, 0.476, 0.5059], ["C", "2i", 0.2591, 0.7728, 0.4677], ["C", "2i", 0.264, 0.5336, 0.3716], ["C", "2i", 0.264, 0.6892, 0.3566], ["H", "2i", 0.2276, 0.4005, 0.0154], ["H", "2i", 0.2282, 0.9685, 0.1504], ["H", "2i", 0.2319, 0.3292, 0.7955], ["H", "2i", 0.2377, 0.3144, 0.2489], ["H", "2i", 0.2401, 0.0933, 0.7234], ["H", "2i", 0.2421, 0.9013, 0.9019], ["H", "2i", 0.2438, 0.6305, 0.9048], ["H", "2i", 0.2695, 0.6704, 0.1594], ["H", "2i", 0.4632, 0.5873, 0.9099], ["O", "2i", 0.2196, 0.2184, 0.2368], ["O", "2i", 0.2252, 0.5124, 0.7489], ["O", "2i", 0.2326, 0.788, 0.7132], ["O", "2i", 0.27, 0.7412, 0.2302], ["O", "2i", 0.2758, 0.4665, 0.2591], ["O", "2i", 0.3115, 0.6177, 0.975], ["N", "2i", 0.2315, 0.2489, 0.8687], ["Cl", "2i", 0.249, 0.2972, 0.5238], ["Cl", "2i", 0.2672, 0.9485, 0.4435]], "relaxed_in": "r²SCAN+rVV10", "starting_structure": "a measured one from the Crystallography Open Database"}, "ground_state": {"method": "r²SCAN+rVV10", "program": "dft", "energy_above_hull_meV_per_atom": 262, "magnetic_order": "none"}, "notes_on_the_results": {"notes": ["Without the coupling, neither edge is a threefold level that lies clear of the other bands, so no split-off energy is given.", "The remaining notes are on the crystal's structure and ground state.", "In our tests on crystals of molecules, so narrow a gap in r²SCAN+rVV10 was typically 25 to 40% narrower than HSE06's, which may itself be too narrow."]}, "run_times": {"this_property": ["r²SCAN single point, 2 runs (58 atoms): 17 s (18 k-points) and 48 s (80 k-points) on 16 vCPUs (Intel Xeon).", "r²SCAN single point with band energies, 2 runs (58 atoms, 18 k-points): 39 s (bands at 90 k-points) and 62 s (bands at 53 k-points) on 16 vCPUs (Intel Xeon).", "r²SCAN+SOC single point with band energies (58 atoms, 18 k-points, with a search for the band edges over many further k-points): 58 s on 16 vCPUs (Intel Xeon).", "Together these used 60 vCPU-minutes."]}}